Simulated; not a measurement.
{"fragment": "SiH3", "formula": "SiH3", "covered_by": "F*, 12 in the cell, or 11.8 a nm²", "face": "Ru(0001)", "about": "Part of a network of reactions for the thermal atomic layer deposition of Ru on itself. The slab was cut from the crystal at rev-vdW-DF2's lattice (a = 2.711, c = 4.276 Å), and is 6.4 Å thick, with its lowest 50% of atoms held. In rev-vdW-DF2's tests of this slab with Cl, CO and an adatom, a finer k-mesh than the energies' moved an energy of adsorption by up to 0.01 eV (0.5%), a wider cell (where the site was the same) by 0.01 eV (0.6%), and more held layers by 0.07 eV (3.3%), where the percentages are of those energies' mean size.", "method": "Plane-wave PAW DFT in our DFT code. rev-vdW-DF2 made the structures and vibrations, from starts that learned potentials proposed, and r²SCAN+rVV10, optB88-vdW and RPBE are single points on those structures. optB88-vdW is close kin to rev-vdW-DF2, so their agreement shows little. RPBE has no dispersion, so it binds large fragments too weakly, to the slab and to each other. A star marks what is adsorbed. Energies are electronic, with no zero-point energy unless they say so. PET-MAD ran with D3 dispersion. The slab is Ru64, with its lowest 32 atoms held, in a cell of 1.02 nm² by 22.5 Å, with a dipole correction. Its k-mesh is 2×2 shifted for structures and 3×3 shifted for energies, which are extrapolated from a Gaussian smearing of 0.2 eV. Each energy had a search for lower electronic states. rev-vdW-DF2's also tested for a magnet, and the other methods have spin only where it found one. In a bond or a structure the slab's atoms are marked (s) and the layer's (l), and z is from the slab's highest atom under the layer alone. Atoms count as bonded within 1.22 times the sum of their covalent radii plus 0.1 Å, and hollows of different stacking aren't told apart. Wavenumbers are with the slab held still, so by the reduced mass the stretch of a bond to one of its atoms is too low, by up to about half where that atom is much the lighter. The layer is held still too, so the stretch of a heavy atom's bond to one of its light atoms can be several times too low. The layer's copies are spectators, and whatever the equation names is added to them. Every structure has that same count, which stay whole on the slab but are arranged anew, and its energy is taken against the layer alone, as its own search arranged it, which needn't be the lowest way. What is added can squeeze the spectators into the rest of a small cell, which can cost more than on a wide face at this coverage. Only a metal atom that is added, bare or in a complex, may bond to spectators, and not if one of its ligands is their like. Any other bond to one counts as another species, and so as another step. Whether such a layer would form, or last at a process's temperature, isn't tested here.", "the_layer_alone_in_rev-vdW-DF2": {"copies_by_their_bonds": {"F to 3 Ru": 8, "F to 1 Ru": 4}}, "known_errors": ["Against 9 binding energies of H, O and small molecules on Ru, Rh and Ir, derived from measurements, the mean absolute error was 0.33 eV (29% of the mean size) in rev-vdW-DF2, 0.49 (43%) in r²SCAN+rVV10, 0.33 (29%) in optB88-vdW and 0.29 (25%) in RPBE. In rev-vdW-DF2, all of them were too strong. RPBE's error is mostly that of NH₃ and two alkanes, which it binds too weakly or not at all. In rev-vdW-DF2, 7 differences between them of over 0.2 eV (0.61 on average) were 25% off, and 100% had the right sign. So rev-vdW-DF2 missed our pass mark (0.2 eV and 25%, with differences under 50% off and 85% right in sign). Trends between faces are barely tested. No measured case had a halogen, a precursor or a large ligand, or was on Mo or a compound.", "That check is of clean faces. Among spectators only two values were checked, water's binding among O on Ru and CO's barrier to burning among O on Rh (with 0.44 of a layer, against the measured 0.5), and the mean absolute error was 0.18 eV (20% of the mean size) in rev-vdW-DF2, 0.33 (37%) in r²SCAN+rVV10, 0.18 (21%) in optB88-vdW and 0.27 (30%) in RPBE. These are too few for a pass.", "A lower arrangement may exist. A fragment that is no step's reactant has seldom had such a start.", "Of 161 random states and tops on covered faces, a search twice as long from another seed found one lower by over 0.1 eV for 29 (18%), by 1.12 eV at most, and only a higher one for 25. It found one for 1 of the 2 that had none.", "In 14 random cases with no spin in the narrower cells, VASP's r²SCAN+rVV10 gave the saddles' heights over their two ends within 0.008 eV of this program's on average (1.0% of their mean size), and 0.04 eV at worst."], "search": "The learned potential PET-MAD relaxed 72 starts, and then 32 changes to the lowest. Some were set aside, as it bonded to a spectator (34 starts); a spectator rose out of contact with the slab (7 starts). Another learned potential relaxed the lowest again. DFT relaxed 4 of the proposed structures. The given state is from one that was taken from the path of a step.", "reaction": "SiH4(g) → SiH3* + 0.5 H2(g)", "its_energy_eV": {"covered": {"rev-vdW-DF2": -1.02, "r²SCAN+rVV10": -0.96, "optB88-vdW": -0.83, "RPBE": -0.18, "range": "0.84 eV, 112% of their mean size (0.19 eV without RPBE)", "signs": "agree"}, "clean": {"rev-vdW-DF2": -2.6, "r²SCAN+rVV10": -2.98, "optB88-vdW": -2.37, "RPBE": -1.96}}, "rise_from_the_clean_face_eV": {"rev-vdW-DF2": 1.57, "r²SCAN+rVV10": 2.03, "optB88-vdW": 1.55, "RPBE": 1.78, "range": "0.48 eV, 28% of their mean size (0.48 eV without RPBE)", "signs": "agree"}, "in_rev-vdW-DF2": {"bonded": "Si to 3 Ru; H to 1 Ru (×2)", "bonded_on_the_clean_face": "Si to 3 Ru; H to 1 Ru (×2)", "bonds_to_the_slab_Å": {"Si1–Ru(s)": [2.4, 2.47, 2.48], "H3–Ru(s)": [1.78], "H4–Ru(s)": [1.77]}, "own_bonds_Å": {"Si1–H2": 1.48, "Si1–H3": 1.65, "Si1–H4": 1.65}, "bader_charge_e": 0.59, "bader_charges_e": {"Si1": 1.96, "H2": -0.53, "H3": -0.43, "H4": -0.42}, "work_function_eV": {"the_layer_alone": 7.5, "with_it": 7.36}, "wavenumbers_cm-1": "169 212 319 491 532 574 623 1281 1285 1518 1533 2218", "to_the_nearest_spectators_Å": ["H4–F(l) 2.25", "H3–F(l) 2.26", "H4–F(l) 2.65"], "structure_Å": "Si1 0.00 0.00 1.80; H2 -0.38 -0.23 3.21; H3 0.10 1.64 1.72; H4 1.48 -0.72 1.71; Ru(s) -1.37 -0.77 -0.01; Ru(s) 0.07 1.63 -0.06; Ru(s) 1.44 -0.74 -0.06; F(l) 3.42 0.43 1.68; F(l) 2.05 2.78 1.65; F(l) 2.92 -2.94 1.88"}, "doubts": ["Some of these results are doubtful; see the notes after them."], "notes_on_the_results": {"doubts": ["In rev-vdW-DF2 2 of 4 starts of SiH3* didn't stay as they were. The lowest of those bonded to a spectator, or changed or pushed off one, 1.42 eV below the given state, which may be short-lived."]}, "run_times": ["a search for a fragment's layers with the learned potential PET-MAD (88 atoms): 1,569 s on 16 vCPUs (AMD EPYC).", "anneals by molecular dynamics, and relaxations with a learned potential, and not DFT (76 atoms): 120 s on one shared H100.", "relaxations with a learned potential, and not DFT, 2 runs (76 to 80 atoms): 2 s each on one shared H100.", "rev-vdW-DF2 relaxation of a slab in our DFT code, 8 runs (76 to 80 atoms): 44 to 306 s each on 16 vCPUs (AMD EPYC, Intel Xeon).", "rev-vdW-DF2 single point on a slab in our DFT code, with a search for lower electronic states, 3 runs (76 to 80 atoms): 32 to 332 s each on 16 vCPUs (AMD EPYC, Intel Xeon).", "a search for a fragment's poses with the learned potential PET-MAD (68 atoms): 102 s on 16 vCPUs (AMD EPYC).", "a search for a fragment's poses among spectators with the learned potential PET-MAD (80 atoms): 243 s on 16 vCPUs (Intel Xeon).", "r²SCAN+rVV10 single point on a slab in our DFT code, with a search for lower electronic states, 2 runs (76 to 80 atoms): 122 to 159 s each on 16 vCPUs (AMD EPYC).", "optB88-vdW single point on a slab in our DFT code, with a search for lower electronic states, 2 runs (76 to 80 atoms): 39 to 131 s each on 16 vCPUs (AMD EPYC, Intel Xeon).", "RPBE single point on a slab in our DFT code, with a search for lower electronic states, 2 runs (76 to 80 atoms): 35 to 56 s each on 16 vCPUs (AMD EPYC).", "rev-vdW-DF2 force constants of an adsorbate by finite differences in our DFT code (80 atoms): 514 s on 16 vCPUs (Intel Xeon)."]}